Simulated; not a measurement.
{"material": "YGa2", "space_group": "P6/mmm (191)", "method": "Plane-wave PAW DFT in our DFT code, on a perfect, fully ordered crystal, which may really be disordered, or stable only at another pressure or temperature. The main method, r²SCAN, relaxed it at 0 K within its space group, and searched its primitive cell for a lower electronic or magnetic state. Its Fermi surface is in r²SCAN, PBEsol, LAK (the meta-GGA of Lebeda, Aschebrock and Kümmel), HSE06 and r²SCAN with spin–orbit coupling, all from that structure and any moments, with no further search. Spin–orbit coupling is left out unless it's named. The interpolated bands were cut into sheets at a row of energies, for a thermal mean at 295 K, and Chambers's formula was summed over the electrons' semiclassical orbits on them, without magnetic breakdown. Except in any section on phonons, the scattering isn't calculated. Every state is assumed to have either the same mean free path λ or the same relaxation time, whose size then cancels from the weak-field Hall coefficient.", "definitions": "The Hall tensor R is that of E = (R B) × J, and is negative for electrons. Its mean is a third of its trace. The Hall density is 1/|eR|, from that mean, and counts the carriers only for a single round pocket. ρλ is the resistivity times an equal path, and its mean is that of the mean conductivity. The Hall mobility is the size of the mean R over the mean resistivity, so in an anisotropic metal it mixes directions. It's left out where the anisotropy is extreme, or puts it above the mobility for every choice of axes. The ballistic conductance is per area of the named plane. x lies along a, y in the plane of a and b, and z at right angles to both.", "tests": "Our tests, as shares of a Hall tensor's largest component (or of 0.5e-10 m³/C, if that is more), for assumed scattering: in the main method, finer meshes and sheets moved about 4,000 metals' tensors at 0 K by a median 0.3%, about one in 100 by over 10%, and the worst by 56%. Our own sum over the triangles stands in for the orbits where the usual sheets failed, where ρλ differs over tenfold between directions, or where the tensors at 0 and 295 K lie very far apart. In PBEsol, VASP with BoltzTraP2 repeated 131 cells of up to 8 atoms within a median 2.5% for equal paths and 5% for equal times, though a tenth were over about 20% off, and the worst 73%. The finer settings moved the mean transverse magnetoresistance at 100 T nm by a median 0.3% of itself and up to 20%, where it's over 0.001%. HSE06's k-mesh is twice as coarse as the others', and neither it nor the phonons' meshes were tested.", "lab_check": "Our Hall coefficients missed their lab check, which was fixed beforehand for equal paths. In 15 nonmagnetic compounds at room temperature, two of them silicides and none an aluminide, the main method's differed from the measured ones by a median 59%, with one sign wrong, and 5 of 14 elements' signs were wrong too. For equal times the compounds' differed by 57%, with no sign wrong. With the phonons' own scattering they differed by 39%, with no sign wrong, in the 14 that gave a value. Most of the measurements are of films or were read off figures, and three doubtful ones were left out. Other studies of three of our worst misses, which we looked for only afterwards, differ from those used by up to tenfold and lie nearer to ours, so these figures may overstate our errors up to twofold.", "series": ["Crystals in P6/mmm with 2 Ga and 1 X in the primitive cell: Hall coefficients", "Crystals in P6/mmm with 1 Y and 2 X in the primitive cell: Hall coefficients"], "doubts": ["Some of these results are doubtful; see the notes after them."], "with_the_phonons'_scattering": {"method": "The linearised Boltzmann equation was solved at 295 K, at each functional's own 0 K lattice and without spin–orbit coupling, with harmonic phonons and their couplings from density-functional perturbation theory. It leaves out thermal expansion, anharmonicity, defects and all other scattering. The mean free path is ρλ over the resistivity, averaged over three axes.", "doubts": ["Some of these results are doubtful; see the notes after them."], "by_method": {"r²SCAN": {"Hall_coefficient_1e-10_m3_C": {"field along a": 3.26, "field along c": 4.87, "mean": 3.79}, "resistivity_uohm_cm": {"along a": 22.8, "along c": 48.6, "mean": 27.7}, "mean_free_path_nm": 5.51, "Hall_mobility_cm2_V_s": 14.0, "cell_lengths_A": [4.176, 4.176, 4.136]}}, "no_result": {"PBEsol": "Its harmonic phonons have imaginary modes, of up to 1.4i meV, beside which the scattering has no converged value.", "RPBE": "Its harmonic phonons have imaginary modes, of up to 3.8i meV, beside which the scattering has no converged value."}, "the_resistivity's_lab_check": "This method missed its lab check. At room temperature the main method differed from the measured phonon-limited resistivities of 10 compounds by a factor of 1.6 on average (7 too low). Studies of one compound can differ by 70%. It differed from 16 less certain values, most of which include defects' resistance, by a factor of 1.9 on average (15 too low).", "notes_on_the_results": {"doubts": ["In r²SCAN the program warned that its phonons hadn't converged with their meshes."]}}, "Hall_coefficient_at_295_K_for_assumed_scattering_1e-10_m3_C": {"r²SCAN": {"equal_mean_free_paths": {"field along a": 0.406, "field along c": 1.35, "mean": 0.722}, "equal_relaxation_times": {"field along a": 1.85, "field along c": 3.52, "mean": 2.41}}, "PBEsol": {"equal_mean_free_paths": {"field along a": 0.959, "field along c": 1.74, "mean": 1.22}, "equal_relaxation_times": {"field along a": 1.81, "field along c": 3.61, "mean": 2.41}}, "LAK": {"equal_mean_free_paths": {"field along a": 0.644, "field along c": 1.63, "mean": 0.971}, "equal_relaxation_times": {"field along a": 1.7, "field along c": 3.54, "mean": 2.31}}, "HSE06": {"equal_mean_free_paths": {"field along a": 0.4, "field along c": 1.41, "mean": 0.738}, "equal_relaxation_times": {"field along a": 1.66, "field along c": 3.23, "mean": 2.18}}, "r²SCAN with spin–orbit coupling": {"equal_mean_free_paths": {"field along a": 0.404, "field along c": 1.33, "mean": 0.714}, "equal_relaxation_times": {"field along a": 1.85, "field along c": 3.36, "mean": 2.35}}}, "its_mean_for_equal_paths": {"sign": "All 5 methods with a value have it positive, though they share that assumption.", "range_across_methods_1e-10_m3_C": 0.506, "as_percent_of_their_mean_size": 58.0}, "from_that_mean": {"r²SCAN": {"sign": "as of holes", "Hall_density_1e22_per_cm3": 8.65, "Hall_density_per_atom": 1.8, "Hall_mobility_for_each_nm_of_path_cm2_V_s": 0.46}, "PBEsol": {"sign": "as of holes", "Hall_density_1e22_per_cm3": 5.12, "Hall_density_per_atom": 1.07, "Hall_mobility_for_each_nm_of_path_cm2_V_s": 0.826}, "LAK": {"sign": "as of holes", "Hall_density_1e22_per_cm3": 6.43, "Hall_density_per_atom": 1.34, "Hall_mobility_for_each_nm_of_path_cm2_V_s": 0.637}, "HSE06": {"sign": "as of holes", "Hall_density_1e22_per_cm3": 8.46, "Hall_density_per_atom": 1.76, "Hall_mobility_for_each_nm_of_path_cm2_V_s": 0.475}, "r²SCAN with spin–orbit coupling": {"sign": "as of holes", "Hall_density_1e22_per_cm3": 8.74, "Hall_density_per_atom": 1.82, "Hall_mobility_for_each_nm_of_path_cm2_V_s": 0.455}}, "by_band_in_r²SCAN_for_equal_paths": {"about": "The bands near the Fermi level, upwards in energy, but for those with next to no part. Two that a screw axis sticks together on a face of the zone count as one.", "bands": [{"percent_of_the_conductivity": 2.5, "part_of_the_mean_Hall_coefficient_1e-10_m3_C": 0.447}, {"percent_of_the_conductivity": 5.5, "part_of_the_mean_Hall_coefficient_1e-10_m3_C": 1.04}, {"percent_of_the_conductivity": 92.0, "part_of_the_mean_Hall_coefficient_1e-10_m3_C": -0.77}]}, "magnetoresistance": {"about": "The rise of the resistivity in a field, in % and to no finer than 0.001, for equal paths. It depends only on the field times the path. A mean is over fields and currents along x, y and z. These values have no lab check.", "transverse_mean": {"r²SCAN": {"100 T nm": 0.67, "1000 T nm": 24.0}, "PBEsol": {"100 T nm": 0.54, "1000 T nm": 23.0}, "LAK": {"100 T nm": 0.6, "1000 T nm": 24.0}, "HSE06": {"100 T nm": 0.64, "1000 T nm": 24.0}, "r²SCAN with spin–orbit coupling": {"100 T nm": 0.67, "1000 T nm": 24.0}}, "longitudinal_mean": {"r²SCAN": {"100 T nm": 0.26, "1000 T nm": 12.0}, "PBEsol": {"100 T nm": 0.25, "1000 T nm": 13.0}, "LAK": {"100 T nm": 0.25, "1000 T nm": 12.0}, "HSE06": {"100 T nm": 0.26, "1000 T nm": 12.0}, "r²SCAN with spin–orbit coupling": {"100 T nm": 0.26, "1000 T nm": 12.0}}, "in_r²SCAN_at_100_T_nm": {"field along x": {"current along x": 0.26, "current along y": 0.45, "current along z": 0.77}, "field along y": {"current along x": 0.45, "current along y": 0.26, "current along z": 0.77}, "field along z": {"current along x": 0.8, "current along y": 0.8, "current along z": 0.25}}}, "Fermi_surface": {"r²SCAN": {"rho_lambda_1e-16_ohm_m2": {"along a": 14.5, "along c": 18.8, "mean": 15.7}, "mean_speed_1e5_m_s": 7.3, "ballistic_conductance_1e15_S_m2": {"(0001)": 0.402, "(10-10)": 0.496, "(11-20)": 0.495, "(10-11)": 0.478}}, "PBEsol": {"rho_lambda_1e-16_ohm_m2": {"along a": 13.7, "along c": 17.4, "mean": 14.8}, "mean_speed_1e5_m_s": 6.97, "ballistic_conductance_1e15_S_m2": {"(0001)": 0.432, "(10-10)": 0.522, "(11-20)": 0.523, "(10-11)": 0.509}}, "LAK": {"rho_lambda_1e-16_ohm_m2": {"along a": 14.2, "along c": 17.8, "mean": 15.2}, "mean_speed_1e5_m_s": 7.5, "ballistic_conductance_1e15_S_m2": {"(0001)": 0.421, "(10-10)": 0.505, "(11-20)": 0.505, "(10-11)": 0.492}}, "HSE06": {"rho_lambda_1e-16_ohm_m2": {"along a": 14.5, "along c": 18.2, "mean": 15.5}, "mean_speed_1e5_m_s": 8.11, "ballistic_conductance_1e15_S_m2": {"(0001)": 0.413, "(10-10)": 0.497, "(11-20)": 0.496, "(10-11)": 0.482}}, "r²SCAN with spin–orbit coupling": {"rho_lambda_1e-16_ohm_m2": {"along a": 14.5, "along c": 18.8, "mean": 15.7}, "mean_speed_1e5_m_s": 7.29, "ballistic_conductance_1e15_S_m2": {"(0001)": 0.402, "(10-10)": 0.496, "(11-20)": 0.495, "(10-11)": 0.477}}}, "at_0_K": {"Hall_coefficient_1e-10_m3_C": {"r²SCAN": {"equal_mean_free_paths": {"field along a": 0.306, "field along c": 1.4, "mean": 0.669}, "equal_relaxation_times": {"field along a": 1.79, "field along c": 3.51, "mean": 2.36}}}, "largest_change_of_a_component_with_finer_meshes_and_sheets_in_r²SCAN": {"equal_mean_free_paths": {"1e-10_m3_C": 0.002, "percent_of_the_largest_component": 0.2}, "equal_relaxation_times": {"1e-10_m3_C": 0.01, "percent_of_the_largest_component": 0.3}}}, "second_code": {"method": "VASP 6.6.1's PBEsol bands on the same structure, interpolated by BoltzTraP2 and summed at 295 K by our own code. That interpolation converges slowly where bands cross, so its values on a coarser mesh are given too.", "Hall_coefficient_1e-10_m3_C_from_5382_distinct_k_points": {"equal_mean_free_paths": {"field along a": 0.964, "field along c": 1.73, "mean": 1.22}, "equal_relaxation_times": {"field along a": 1.77, "field along c": 3.61, "mean": 2.39}}, "Hall_coefficient_1e-10_m3_C_from_2261_distinct_k_points": {"equal_mean_free_paths": {"field along a": 0.96, "field along c": 1.72, "mean": 1.21}, "equal_relaxation_times": {"field along a": 1.72, "field along c": 3.64, "mean": 2.36}}, "largest_difference_from_dft's_PBEsol_as_percent_of_its_largest_component": {"equal_mean_free_paths": 0.5, "equal_relaxation_times": 1.2}}, "copper_calculated_likewise": {"Hall_coefficient_at_295_K_1e-10_m3_C": {"with_the_phonons'_scattering": {"r²SCAN": -0.399, "PBEsol": -0.389, "RPBE": -0.477}, "equal_mean_free_paths": {"r²SCAN": -0.357, "PBEsol": -0.358, "LAK": -0.35, "HSE06": -0.375}, "equal_relaxation_times": {"r²SCAN": -0.452, "PBEsol": -0.453, "LAK": -0.444, "HSE06": -0.472}}, "transverse_magnetoresistance_at_100_T_nm_percent": {"r²SCAN": 0.027, "PBEsol": 0.027, "LAK": 0.027, "HSE06": 0.028}}, "structure_in_r²SCAN": {"conventional_cell": {"lengths_A": [4.176, 4.176, 4.136], "angles_deg": [90.0, 90.0, 120.0]}, "primitive_vectors_A": [[4.176, 0.0, 0.0], [-2.088, 3.6165, 0.0], [0.0, 0.0, 4.136]], "fractional_sites": [["Y", 0.0, 0.0, 0.0], ["Ga", 0.3333, 0.6667, 0.5], ["Ga", 0.6667, 0.3333, 0.5]]}, "notes_on_the_results": {"doubts": ["Its lattice has imaginary harmonic phonons at 295 K in PBEsol and RPBE, of up to 3.8i meV. Whether the real crystal keeps this structure wasn't calculated. In PBEsol and RPBE the program warned that its phonons hadn't converged with their meshes."]}, "run_times": ["r²SCAN relaxation of the crystal, with a search for lower electronic states, in our DFT code (3 atoms): 17 s on 32 vCPUs (AMD EPYC).", "r²SCAN Fermi sheets at 295 K, with their orbits in a magnetic field, in our DFT code (3 atoms): 242 s on 16 vCPUs (Intel Xeon).", "r²SCAN Fermi sheets at 0 K, with their orbits in a magnetic field, in our DFT code, 2 runs (3 atoms): 9 to 35 s each on 16 vCPUs (AMD EPYC, Intel Xeon).", "PBEsol Fermi sheets at 295 K, with their orbits in a magnetic field, in our DFT code (3 atoms): 105 s on 16 vCPUs (Intel Xeon).", "LAK Fermi sheets at 295 K, with their orbits in a magnetic field, in our DFT code (3 atoms): 86 s on 16 vCPUs (Intel Xeon).", "HSE06 Fermi sheets at 295 K, with their orbits in a magnetic field, in our DFT code (3 atoms): 111 s on 16 vCPUs (Intel Xeon).", "r²SCAN with spin–orbit coupling Fermi sheets at 295 K, with their orbits in a magnetic field, in our DFT code (3 atoms): 29 s on 16 vCPUs (AMD EPYC 9R45).", "r²SCAN phonons and their Hall coefficient, in our DFT code (3 atoms): 263 s on 32 vCPUs (AMD EPYC).", "PBEsol relaxation of the crystal, with a search for lower electronic states, in our DFT code (3 atoms): 24 s on 32 vCPUs (AMD EPYC 9755).", "PBEsol phonons and their Hall coefficient, in our DFT code (3 atoms): 373 s on 32 vCPUs (AMD EPYC 9755).", "RPBE relaxation of the crystal, with a search for lower electronic states, in our DFT code (3 atoms): 27 s on 32 vCPUs (Intel Xeon).", "RPBE phonons and their Hall coefficient, in our DFT code (3 atoms): 333 s on 32 vCPUs (AMD EPYC)."]}